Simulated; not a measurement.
{"formula": "BaSrO2", "space_group": "P4/mmm", "property": "quasiparticle band gap", "method": {"name": "G₀W₀ from r²SCAN, without phonons or spin–orbit coupling, but for the values that name the coupling", "program": "dft", "known_error": "In our tests on 25 oxides such as SnO₂, CaO and LaAlO₃, G₀W₀ from r²SCAN missed 12 measured band gaps by 0.4 eV on average, either way, and lay 0.3 above 13 edges of absorption."}, "notes": ["For the gap with spin–orbit coupling, each band edge is moved as the coupling moves it in r²SCAN.", "Excitons absorb light below this gap: by some tens of meV in a covalent semiconductor, by up to several tenths of an eV in an oxide, and by 1 to 4 eV where molecular ions or separate groups, such as NO₂⁻ or VO₄³⁻, hold them.", "The DFT code gives the quasiparticle levels, and our own scripts extrapolate them in plane waves and k-points and interpolate them onto a denser mesh of k-points.", "Coordinates of k are in the reciprocal axes of the conventional cell."], "caution": "The crystal's structure or ground state is in some doubt; see the notes after the results.", "values": {"band_gap_eV": 4.21, "gap_type": "indirect, but nearly direct", "valence_top_at": "M", "conduction_bottom_at": "Γ", "least_direct_gap_eV": 4.23, "least_direct_gap_at": "M", "numerical_error_eV": 0.08, "quasiparticle_weight_at_valence_top": 0.76, "quasiparticle_weight_at_conduction_bottom": 0.84, "gap_between_the_same_states_in_r²SCAN_eV": 2.62, "gap_between_the_same_states_with_bare_exchange_eV": 11.5, "band_gap_with_spin_orbit_eV": 4.11, "least_direct_gap_with_spin_orbit_eV": 4.12}, "structure": {"cell": {"a": 3.8, "c": 5.368}, "sites": [["Ba", "1a", 0, 0, 0], ["Sr", "1d", 0.5, 0.5, 0.5], ["O", "1b", 0, 0, 0.5], ["O", "1c", 0.5, 0.5, 0]], "relaxed_in": "r²SCAN", "starting_structure": "a calculated one from the Materials Project"}, "ground_state": {"method": "r²SCAN", "program": "dft", "energy_above_hull_meV_per_atom": 52, "band_gap_eV": 2.62, "magnetic_order": "none"}, "notes_on_the_results": {"notes": ["Other k-points, in another valley or along a flat band, lie so near an edge in energy that whether the gap is direct is too close to tell. Taken at face value, the valence band is 0.05 eV lower at a point near k = (0.5, 0.5, 0.3) than at M, and the conduction band is 0.02 eV higher at M than at Γ.", "On 64 k-points, with the screening and the empty bands cut off at 100 eV, G₀W₀'s gap is an unconverged 3.57 eV. Extrapolating the mesh, from 32 and 64 points, changes that by +0.02 eV. Extrapolating the basis, by runs with harder PAW files and cutoffs of up to 400 eV on a coarser mesh, and by a remainder that is fitted to higher cutoffs in small cells, changes it by +0.63 eV. The numerical error is about ±0.08 eV, mostly from the basis.", "The remaining notes are on the crystal's structure and ground state.", "Another structure of this formula, one from the Materials Project in space group R-3m, lies 29 meV per atom below the crystal."]}, "run_times": {"this_property": ["G₀W₀@r²SCAN quasiparticle energies with their ground state, 6 runs (4 atoms): from 6 s (4 k-points, 192 bands, 100 eV screening cutoff) to 21 s (4 k-points, 1,424 bands, 400 eV screening cutoff) on 4 vCPUs (Intel Xeon), summing to 66 s.", "r²SCAN single point with band energies (4 atoms, 108 k-points, bands at 8 k-points): 5 s on 4 vCPUs (Intel Xeon).", "r²SCAN+SOC single point with band energies (4 atoms, 108 k-points, with a search for the band edges over many further k-points): 9 s on 4 vCPUs (Intel Xeon).", "Together these used 5.3 vCPU-minutes."]}}